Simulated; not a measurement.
{"formula": "Ba3Ir4Zn4", "space_group": "I-43m", "property": "plasma frequency and Fermi velocity", "method": {"name": "r²SCAN", "program": "The DFT code and BoltzTraP2 26.3.1", "known_error": "In our tests on 28 metals, its plasma frequencies missed the measured ones by 13% in the median and were mostly too high, most of all in the magnets Fe and FeSn, at 1.7 and 2.6 times the measured."}, "notes": ["BoltzTraP2 interpolated the bands from 1540 irreducible k-points. The sums over the Fermi surface are at 300 K, without spin–orbit coupling. The plasma frequency is Drude's, unscreened. All electrons are taken to have one mean free path λ, which isn't calculated. Correlations that make electrons heavier are left out."], "caution": "Some of these results are doubtful; see the notes after them.", "values": {"plasma_frequency_eV": 0.66, "rms_fermi_velocity_1e5_m_per_s": 3.14, "resistivity_times_mean_free_path_1e-16_ohm_m2": 358}, "structure": {"cell": {"a": 7.902}, "sites": [["Ba", "6b", 0, 0.5, 0.5], ["Ir", "8c", 0.1206, 0.1206, 0.1206], ["Zn", "8c", 0.3041, 0.3041, 0.3041]], "relaxed_in": "r²SCAN", "starting_structure": "a calculated one from the Alexandria database"}, "ground_state": {"method": "r²SCAN", "program": "dft", "energy_above_hull_meV_per_atom": 36, "magnetic_order": "none"}, "notes_on_the_results": {"notes": ["On their own k-mesh, these sums have 0.038 states per eV and atom at the Fermi level.", "In this method it has few carriers, whose number rests on a slight overlap of the bands, so these figures are only rough.", "The remaining notes are on the crystal's structure and ground state.", "The ground state's bands, in r²SCAN, touch or overlap only slightly, and that functional can close a real gap.", "Spin–orbit coupling takes the ground state's density of states at the Fermi level from 0.05 to 0.07 per eV per atom."]}, "run_times": {"this_property": ["r²SCAN single point with band energies, 2 runs (11 atoms, 6×6×6 k-mesh): 19 s (bands at 20 k-points) and 32 s (bands at 47 k-points) on 4 vCPUs (AMD EPYC).", "r²SCAN single point with band energies, 10 runs (11 atoms, 6×6×6 k-mesh): from 16 s (bands at 104 k-points) to 45 s (bands at 770 k-points) on 16 vCPUs (AMD EPYC), summing to 4.7 min.", "BoltzTraP2, band interpolation and Boltzmann transport, 6 runs (11 atoms): from 3 s (8 bands, 20 irreducible k-points) to 35 s (9 bands, 1,540 irreducible k-points) on 4 vCPUs (AMD EPYC), summing to 57 s.", "Together these used 83 vCPU-minutes."]}}